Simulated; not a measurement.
{"material": "rock-salt SrO with 2 Mg for Sr in 16 formula units, with its cations in a quasi-random order, stress-free", "wanted": "its permittivity, soft modes and gap, as a capacitor's dielectric", "series": ["rock-salt MO with 2 Mg for M in 16 formula units, with its cations in a quasi-random order, stress-free: M changes", "rock-salt SrO with 2 M for Sr in 16 formula units, with its cations in a quasi-random order, stress-free: M changes", "rock-salt SrO with n times 1 Mg for Sr, with its cations in a quasi-random order, stress-free: the share changes"], "method": "Plane-wave PAW DFT in VASP 6.6.1 (a patched build, r10), at 0 K and without spin, in a neutral periodic cell, Sr₁₄Mg₂O₁₆. It has a cutoff of 600 eV, mostly the GW potentials, a correction for Pulay stress, and 16 k-points, moved a quarter of a step off Γ. Its cations' order is the one in that cell whose pair correlations are nearest to a random alloy's. The learned potential PET-MAD searched for distortions from 34 shaken starts, and PBEsol relaxed its lowest 3 minima and went on from the lowest. Each functional relaxed the atoms and the lattice itself, and went on downhill wherever a vibration at Γ was unstable, alone or with a strain, whose stiffness was taken from the learned potential. So only distortions with this cell's period were tried. Force constants are by central differences: along all 93 directions in PBEsol, and along the soft and polar ones (12 in r²SCAN+rVV10 and 13 in the LDA) in the others, with PBEsol's between the rest. Optical permittivities and Born charges are by perturbation theory, which VASP doesn't have for meta-GGAs. So each permittivity that is labelled r²SCAN+rVV10 has that functional's structure and forces, but PBEsol's optical part and Born charges on that structure. For fields of 1 MV/cm, the atoms are relaxed at fixed strain under the field's forces on their zero-field Born charges, with the symmetry that the field leaves. Gaps are on a finer mesh through Γ. A hybrid's is for the r²SCAN+rVV10 structure, as PBEsol's gap there plus the hybrid's change from it on a coarse mesh. The dielectric-dependent hybrid is PBE0 with its share of exact exchange set to 1 over PBEsol's mean optical permittivity there.", "definitions": "Permittivities are relative and at fixed strain, for one domain with classical ions at 0 K, and have no part from moving walls, hopping defects or carriers. a, b and c are the conventional axes of the ideal rock-salt structure, as this cell deforms them. Where it shears them, values along a, b and c are along the three perpendicular directions that lie nearest to them. A mean is a third of the trace. A numerical range is for every force constant being 0.1 eV/Å² stiffer or softer, and a permittivity is given as over a value where a direction that carries a dipole is too flat to resolve. The permittivity between two fields is the change in electric displacement over the change in field, each applied to the relaxed cell. An axis's soft mode is the lowest transverse vibration that gives at least a tenth of the ions' permittivity along it, or else the one that gives most. Where several give about a tenth, a slight change in the forces can change which that is. A negative frequency is an imaginary one. A polar distortion is one that allows a polarisation which the ions on their ideal sites wouldn't, and may be only a dopant's off-centring. Shifts are from the nearest ideal sites, less the anions' mean shift. Their polarisation has no part from the electrons, and includes that of the atoms that move around a dopant or vacancy, which isn't ferroelectricity. Space groups hold within 0.012 Å, and coordinations are Hoppe's effective ones. A cell's framework is the bonds of the cations on Sr's sites, up to 1.3 times each one's mean length. The cell counts as its phase while it keeps most of the ideal framework's bonds, gains few others, and keeps roughly its shape, so it may be tilted, distorted, or rebuilt around a dopant.", "known_errors": ["Against measurements, where the first method is judged by marks that were set beforehand. In these checks alone, a cell with any polar distortion counts as having a 1/ε of 0, since none of the measured crystals is ferroelectric.", "1/ε of rock-salt oxides at room temperature, in r²SCAN+rVV10, PBEsol and the LDA: 4 values are off by a mean 20%, 32% and 29%, or with signs −18%, −32% and −27% (mark 20%). That passes.", "1/ε between undoped oxides or their axes, in r²SCAN+rVV10, PBEsol and the LDA: 20 changes are off by 23%, 24% and 26% of their mean size (mark 50%); the sign is right in 20, 20 and 20 of 20 (mark 80%). That passes. Scored again afterwards, with each polar cell's own permittivity: 20 changes are off by 24%, 26% and 26% of their mean size; the sign is right in 20, 19 and 20 of 20.", "1/ε with doping or alloying, in rutile, perovskites and MgO, where Al in rutile has only a sign, in r²SCAN+rVV10, PBEsol and the LDA: 7 changes are off by 132%, 122% and 136% of their mean size (mark 50%); the sign is right in 8, 5 and 7 of 10 (mark 80%). That misses. Scored again afterwards, with each polar cell's own permittivity: 7 changes are off by 62%, 72% and 63% of their mean size; the sign is right in 8, 6 and 7 of 10.", "The permittivity in a field has no check against measurements for such oxides.", "Undoped oxides' soft modes at room temperature, in r²SCAN+rVV10, PBEsol and the LDA: 11 values are off by a mean 17%, 27% and 15%, or with signs −14%, −27% and −9% (mark 15%). That misses.", "Undoped oxides' lattice constants at room temperature, in r²SCAN+rVV10, PBEsol and the LDA: 12 values are off by a mean 0.2%, 0.3% and 1.2%, or with signs −0.2%, −0.3% and −1.2% (mark 0.5%). That passes.", "Undoped oxides' optical permittivity, which for the first method is PBEsol's on its structure, in r²SCAN+rVV10, PBEsol and the LDA: 7 values are off by a mean 15%, 16% and 15%, or with signs 15%, 16% and 15% (mark 10%). That misses.", "Undoped oxides' gaps, mostly optical ones, in HSE06, the dielectric-dependent hybrid, r²SCAN+rVV10, PBEsol and the LDA: 18 values are off by a mean 8%, 6%, 29%, 42% and 40%, or with signs −2.6%, 3.0%, −29%, −42% and −40% (mark 10%); 11 changes are off by 38%, 20%, 38%, 48% and 43% of their mean size (mark 50%); the sign is right in 10, 11, 10, 9 and 10 of 11 (mark 80%). That passes.", "A finer k-mesh moved a soft mode's force constant by up to 0.1 eV/Å² in rutile, anatase and SrTiO₃, which is about 3% of a permittivity of 100, and 30% of one of 1,000. Equivalent axes can differ by as much. Four cases were repeated whole on finer meshes, which moved their gaps by under 1%.", "In the first 63 repeats in Quantum ESPRESSO, with other potentials, PBEsol's 1/ε differed by a median 3%. Soft crystals differed more: KTaO₃'s permittivity was about 330 here and 2,500 there, and BaO's 109 and 75.", "A doped cell is one arrangement, and not an average over them. So the arrangement, and the cell's shape, can decide the sign of a change, and of a trend with the share.", "The learned potential slightly favours polar forms. Of the first 135 cells that were searched again from another seed, two ended lower, by 1 and 4 meV per formula unit. "], "doubts": ["Some of these results are doubtful; see the notes after them."], "static_permittivity_along_a_b_c": {"r²SCAN+rVV10": [36.7, 17.7, 17.7], "PBEsol": [67.1, 19.5, 19.5], "LDA": [39.1, 19.9, 19.9]}, "mean_static_permittivity": {"r²SCAN+rVV10": 24.0, "PBEsol": 35.4, "LDA": 26.3}, "principal_static_permittivities": {"r²SCAN+rVV10": [17.1, 18.2, 36.7], "PBEsol": [18.9, 20.1, 67.1], "LDA": [19.4, 20.3, 39.1]}, "optical_permittivity_along_a_b_c": {"PBEsol on the r²SCAN+rVV10 structure": [3.86, 3.85, 3.85], "PBEsol": [3.86, 3.85, 3.85], "LDA": [3.86, 3.86, 3.86]}, "along a (the most polarisable axis in PBEsol)": {"static_permittivity's_numerical_range": {"r²SCAN+rVV10": [32.2, 43.9], "PBEsol": [49.0, 124], "LDA": [34.5, 45.9]}, "permittivity_between_fields_of_±1_MV_per_cm": {"r²SCAN+rVV10": 36.4, "PBEsol": 50.0, "LDA": 65.0}, "polarisation_gained_in_each_field_uC_per_cm2": {"r²SCAN+rVV10": [3.18, 3.09], "PBEsol": [4.02, 4.65], "LDA": [8.26, 3.07]}, "energy_stored_in_each_field_J_per_cm3": {"r²SCAN+rVV10": [1.6, 1.51], "PBEsol": [1.7, 2.02], "LDA": [1.51, 1.46]}}, "soft_mode_along_a_b_c_per_cm": {"r²SCAN+rVV10": [58, 231, 231], "PBEsol": [42, 213, 213], "LDA": [59, 224, 224]}, "its_share_of_the_ions'_permittivity": {"r²SCAN+rVV10": [0.55, 0.14, 0.14], "PBEsol": [0.77, 0.12, 0.12], "LDA": [0.5, 0.14, 0.14]}, "the_cell's_lowest_and_highest_optical_vibration_per_cm": {"PBEsol": [42, 453]}, "gap_eV": {"r²SCAN+rVV10": 3.89, "PBEsol": 3.35, "LDA": 3.25, "HSE06": 4.97, "dielectric-dependent hybrid": 5.79}, "dielectric-dependent_hybrid's_share_of_exact_exchange": 0.26, "space_group": {"r²SCAN+rVV10": "Cm, with a polar distortion", "PBEsol": "Cm, with a polar distortion", "LDA": "Cm, with a polar distortion"}, "a_b_c_A": {"r²SCAN+rVV10": [5.04, 5.08, 5.08], "PBEsol": [5.029, 5.066, 5.066], "LDA": [4.972, 5.008, 5.008]}, "angles_deg": {"r²SCAN+rVV10": [90.1, 90.0, 90.0], "PBEsol": [90.1, 90.0, 90.0], "LDA": [90.0, 90.0, 90.0]}, "volume_per_formula_unit_A3": {"r²SCAN+rVV10": 32.52, "PBEsol": 32.27, "LDA": 31.17}, "mean_polar_shift_of_Sr_along_a_b_c_A": {"r²SCAN+rVV10": [-0.015, -0.036, 0.036], "PBEsol": [-0.014, -0.037, 0.037], "LDA": [-0.014, -0.034, 0.034]}, "polarisation_of_the_ions'_shifts_by_formal_charges_uC_per_cm2": {"r²SCAN+rVV10": 9.6, "PBEsol": 9.6, "LDA": 9.0}, "what_explains_them_in_r²SCAN+rVV10": {"by_element": {"Mg": {"mean_bond_A": 2.14, "shortest_bond_A": 2.048, "coordination": 3.6, "largest_shift_A": 0.52, "mean_PBEsol_born_charge_along_a_b_c_e": [2.18, 2.05, 2.05]}, "Sr": {"mean_bond_A": 2.544, "shortest_bond_A": 2.468, "coordination": 5.9, "largest_shift_A": 0.11, "mean_PBEsol_born_charge_along_a_b_c_e": [2.45, 2.44, 2.44]}, "O": {"largest_shift_A": 0.33, "mean_PBEsol_born_charge_along_a_b_c_e": [-2.42, -2.39, -2.39]}}, "framework's_bonds": {"ideal": 96, "lost": 2, "new": 0}, "valence_edge": {"over_the_mean_potential_at_the_oxygen_cores_eV": 121.04, "elements'_shares": {"O": 0.94, "Sr": 0.06}}, "conduction_edge": {"over_the_mean_potential_at_the_oxygen_cores_eV": 124.93, "elements'_shares": {"Sr": 0.97}}}, "changes": {"from": "rock-salt SrO, stress-free", "1000 over the mean static permittivity": {"r²SCAN+rVV10": -17.1, "PBEsol": -22.6, "LDA": -16.0, "methods_agree_on_the_sign": "yes"}, "the permittivity between fields of ±1 MV/cm along the most polarisable axis": {"r²SCAN+rVV10": 19.5, "PBEsol": 30.4, "LDA": 46.3, "methods_agree_on_the_sign": "yes"}, "the gap, in eV": {"r²SCAN+rVV10": 0.14, "PBEsol": 0.16, "LDA": 0.14, "HSE06": 0.16, "dielectric-dependent hybrid": 0.17, "methods_agree_on_the_sign": "yes"}}, "r²SCAN+rVV10_structure": {"cell_A": [[5.04, 5.078, 5.075], [5.044, 5.086, -5.086], [-5.037, 5.082, -5.082]], "fractional_positions": {"Mg": "0.2500 0.9666 0.7519; 0.2500 0.2175 0.9671", "Sr": "0.0060 0.2512 0.2490; 0.0038 0.0008 0.9971; 0.0024 0.7418 0.7548; 0.0063 0.4903 0.5047; 0.4937 0.2466 0.7484; 0.2500 0.4967 0.2441; 0.2500 0.7521 0.5015; 0.4940 0.0072 0.4931; 0.7417 0.0057 0.2476; 0.7622 0.2464 0.5096; 0.7583 0.4973 0.7559; 0.4962 0.7545 0.2433; 0.4976 0.4942 0.0024; 0.7378 0.7586 0.9975", "O": "0.0284 0.9966 0.5273; 0.0249 0.2419 0.7678; 0.9836 0.5165 0.9995; 0.4751 0.0168 0.9928; 0.2500 0.0257 0.2197; 0.4973 0.5071 0.5026; 0.0027 0.7545 0.2552; 0.2500 0.4670 0.7789; 0.2500 0.2508 0.4969; 0.5164 0.2501 0.2660; 0.7503 0.9999 0.7516; 0.4716 0.7751 0.7489; 0.2500 0.7700 0.9754; 0.7497 0.5002 0.2512; 0.7502 0.2500 0.9993; 0.7498 0.7502 0.4991"}}, "notes_on_the_results": {"doubts": ["In PBEsol a vibration that carries a dipole is so soft that the static permittivity along a (the most polarisable axis in PBEsol) is uncertain by more than 20%.", "In the LDA a field of 1 MV/cm seems to switch the cell to another polarisation or form, which may even lie slightly lower, so the permittivity between the fields includes that jump, and may not be reversible.", "In PBEsol the cell is polar, so its permittivity may be a frozen ferroelectric's, and far from that at room temperature."]}, "run_times": ["a search with the learned potential PET-MAD, 3 runs (16 to 32 atoms): 26 to 98 s each on 16 vCPUs (AMD EPYC, Intel Xeon).", "PBEsol relaxation in VASP, 6 runs (32 atoms): 246 to 1,243 s each on 32 vCPUs (AMD EPYC, Intel Xeon).", "PBEsol forces on displaced atoms in VASP, 8 runs (32 atoms): 1,156 to 2,030 s each on 32 vCPUs (AMD EPYC, Intel Xeon).", "r²SCAN+rVV10 relaxation in VASP, 2 runs (32 atoms): 975 to 1,512 s each on 32 vCPUs (AMD EPYC, Intel Xeon).", "PBEsol permittivity and Born charges by perturbation theory in VASP, 2 runs (32 atoms): 1,692 to 2,124 s each on 32 vCPUs (Intel Xeon).", "r²SCAN+rVV10 forces on displaced atoms in VASP, 6 runs (32 atoms): 700 to 1,368 s each on 32 vCPUs (AMD EPYC).", "r²SCAN+rVV10 relaxation under constant forces in VASP, 5 runs (32 atoms): 1,412 to 4,456 s each on 32 vCPUs (AMD EPYC).", "r²SCAN+rVV10 levels on a fine mesh in VASP (32 atoms): 922 s on 32 vCPUs (Intel Xeon).", "PBEsol relaxation under constant forces in VASP, 3 runs (32 atoms): 305 to 1,270 s each on 32 vCPUs (AMD EPYC, Intel Xeon).", "PBEsol levels on a fine mesh in VASP, 2 runs (32 atoms): 484 to 518 s each on 32 vCPUs (AMD EPYC).", "LDA relaxation in VASP (32 atoms): 735 s on 32 vCPUs (Intel Xeon).", "LDA forces on displaced atoms in VASP, 3 runs (32 atoms): 723 to 1,372 s each on 32 vCPUs (AMD EPYC, Intel Xeon).", "LDA permittivity and Born charges by perturbation theory in VASP (32 atoms): 1,410 s on 32 vCPUs (AMD EPYC).", "LDA relaxation under constant forces in VASP, 4 runs (32 atoms): 671 to 1,238 s each on 32 vCPUs (AMD EPYC, Intel Xeon).", "LDA levels on a fine mesh in VASP (32 atoms): 318 s on 32 vCPUs (AMD EPYC).", "HSE06 single point in VASP, 3 runs (16 to 32 atoms): 140 to 2,334 s each on 32 vCPUs (AMD EPYC).", "dielectric-dependent hybrid single point in VASP (32 atoms): 2,472 s on 32 vCPUs (Intel Xeon).", "PBEsol relaxation in VASP, 4 runs (16 atoms): 27 to 211 s each on 16 vCPUs (AMD EPYC, Intel Xeon).", "PBEsol forces on displaced atoms in VASP, 2 runs (16 atoms): 86 to 356 s each on 16 vCPUs (AMD EPYC).", "r²SCAN+rVV10 relaxation in VASP, 2 runs (16 atoms): 439 to 925 s each on 16 vCPUs (AMD EPYC).", "PBEsol permittivity and Born charges by perturbation theory in VASP, 2 runs (16 atoms): 111 to 752 s each on 16 vCPUs (AMD EPYC, Intel Xeon).", "r²SCAN+rVV10 forces on displaced atoms in VASP, 2 runs (16 atoms): 383 to 888 s each on 16 vCPUs (AMD EPYC).", "LDA relaxation in VASP, 2 runs (16 atoms): 36 to 299 s each on 16 vCPUs (AMD EPYC, Intel Xeon).", "LDA forces on displaced atoms in VASP, 2 runs (16 atoms): 42 to 158 s each on 16 vCPUs (AMD EPYC, Intel Xeon).", "PBEsol levels on a fine mesh in VASP, 2 runs (16 atoms): 38 to 141 s each on 16 vCPUs (Intel Xeon)."]}